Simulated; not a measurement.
{"formula": "Zr2ON2", "space_group": "P1", "property": "electric field gradients and quadrupole couplings", "method": {"name": "r²SCAN", "program": "dft", "known_error": "In our tests on 74 crystals, 83 quadrupole couplings of various elements lay typically 10% from the measured ones, and within 25% four times in five, though small ones can be far off."}, "notes": ["The gradients are for atoms at rest. Vzz is the tensor's principal value of largest size. A coupling is the size of eQVzz/h, for the isotope's tabulated quadrupole moment Q (Stone, IAEA, INDC(NDS)-0833, 2021). A site's number counts its element's sites in the structure's order.", "The remaining notes are on the crystal's structure and ground state.", "The gap in r²SCAN is typically 20 to 30% too narrow, by our tests."], "caution": "Some of these results are doubtful; see the notes after them.", "structure": {"cell": {"a": 8.761, "b": 8.791, "c": 8.792, "alpha": 109.59, "beta": 109.48, "gamma": 109.22}, "sites": [["Zr", "1a", 0, 0, 0], ["Zr", "1a", 0.0064, 0.5044, 0.5027], ["Zr", "1a", 0.0368, 0.2854, 0.8138], ["Zr", "1a", 0.2151, 0.2425, 0.535], ["Zr", "1a", 0.2419, 0.0328, 0.7836], ["Zr", "1a", 0.2593, 0.5441, 0.2823], ["Zr", "1a", 0.2909, 0.8202, 0.0354], ["Zr", "1a", 0.4684, 0.7853, 0.7483], ["Zr", "1a", 0.4953, 0.5599, 0.0691], ["Zr", "1a", 0.5051, 0.0651, 0.5665], ["Zr", "1a", 0.5304, 0.2753, 0.3072], ["Zr", "1a", 0.7154, 0.7514, 0.5435], ["Zr", "1a", 0.7502, 0.5302, 0.7932], ["Zr", "1a", 0.7606, 0.0516, 0.2936], ["Zr", "1a", 0.7913, 0.3319, 0.0431], ["Zr", "1a", 0.9702, 0.7902, 0.256], ["O", "1a", 0.0163, 0.2624, 0.0598], ["O", "1a", 0.0237, 0.7594, 0.0213], ["O", "1a", 0.2686, 0.4997, 0.5251], ["O", "1a", 0.4834, 0.3163, 0.5491], ["O", "1a", 0.5272, 0.7966, 0.0163], ["O", "1a", 0.5295, 0.0645, 0.8353], ["O", "1a", 0.7661, 0.8088, 0.3312], ["O", "1a", 0.7989, 0.5439, 0.5606], ["N", "1a", 0.027, 0.5778, 0.2982], ["N", "1a", 0.2115, 0.7601, 0.7532], ["N", "1a", 0.2248, 0.9924, 0.5147], ["N", "1a", 0.239, 0.5702, 0.0483], ["N", "1a", 0.28, 0.0764, 0.0576], ["N", "1a", 0.3011, 0.307, 0.821], ["N", "1a", 0.4841, 0.4934, 0.276], ["N", "1a", 0.4897, 0.8053, 0.5173], ["N", "1a", 0.5153, 0.0235, 0.3209], ["N", "1a", 0.7125, 0.5295, 0.0155], ["N", "1a", 0.7174, 0.7687, 0.7971], ["N", "1a", 0.7352, 0.2592, 0.2359], ["N", "1a", 0.7827, 0.2953, 0.7754], ["N", "1a", 0.9771, 0.0006, 0.7359], ["N", "1a", 0.9836, 0.2763, 0.5563], ["N", "1a", 0.9903, 0.0437, 0.25]], "relaxed_in": "r²SCAN", "starting_structure": "a calculated one from the Materials Project"}, "values": {"sites": {"Zr1": {"Vzz_1e21_V_per_m2": -8.09, "asymmetry": 0.78, "isotope": "91Zr", "quadrupole_coupling_size_MHz": 34.4, "highest_NQR_line_MHz": 9.45}, "Zr2": {"Vzz_1e21_V_per_m2": 7.2, "asymmetry": 1.0, "isotope": "91Zr", "quadrupole_coupling_size_MHz": 30.7, "highest_NQR_line_MHz": 8.11}, "Zr3": {"Vzz_1e21_V_per_m2": -7.16, "asymmetry": 0.36, "isotope": "91Zr", "quadrupole_coupling_size_MHz": 30.5, "highest_NQR_line_MHz": 8.92}, "Zr4": {"Vzz_1e21_V_per_m2": -7.9, "asymmetry": 0.39, "isotope": "91Zr", "quadrupole_coupling_size_MHz": 33.6, "highest_NQR_line_MHz": 9.81}, "Zr5": {"Vzz_1e21_V_per_m2": 12.3, "asymmetry": 0.29, "isotope": "91Zr", "quadrupole_coupling_size_MHz": 52.4, "highest_NQR_line_MHz": 15.5}, "Zr6": {"Vzz_1e21_V_per_m2": 13.1, "asymmetry": 0.36, "isotope": "91Zr", "quadrupole_coupling_size_MHz": 55.7, "highest_NQR_line_MHz": 16.3}, "Zr7": {"Vzz_1e21_V_per_m2": -8.8, "asymmetry": 0.63, "isotope": "91Zr", "quadrupole_coupling_size_MHz": 37.4, "highest_NQR_line_MHz": 10.5}, "Zr8": {"Vzz_1e21_V_per_m2": -11.9, "asymmetry": 0.6, "isotope": "91Zr", "quadrupole_coupling_size_MHz": 50.6, "highest_NQR_line_MHz": 14.3}, "Zr9": {"Vzz_1e21_V_per_m2": -7.87, "asymmetry": 0.85, "isotope": "91Zr", "quadrupole_coupling_size_MHz": 33.5, "highest_NQR_line_MHz": 9.08}, "Zr10": {"Vzz_1e21_V_per_m2": -4.66, "asymmetry": 0.71, "isotope": "91Zr", "quadrupole_coupling_size_MHz": 19.8, "highest_NQR_line_MHz": 5.5}, "Zr11": {"Vzz_1e21_V_per_m2": -9.16, "asymmetry": 0.64, "isotope": "91Zr", "quadrupole_coupling_size_MHz": 39.0, "highest_NQR_line_MHz": 11.0}, "Zr12": {"Vzz_1e21_V_per_m2": -10.8, "asymmetry": 0.46, "isotope": "91Zr", "quadrupole_coupling_size_MHz": 46.0, "highest_NQR_line_MHz": 13.3}, "Zr13": {"Vzz_1e21_V_per_m2": 14.3, "asymmetry": 0.52, "isotope": "91Zr", "quadrupole_coupling_size_MHz": 60.8, "highest_NQR_line_MHz": 17.4}, "Zr14": {"Vzz_1e21_V_per_m2": 12.1, "asymmetry": 0.55, "isotope": "91Zr", "quadrupole_coupling_size_MHz": 51.4, "highest_NQR_line_MHz": 14.6}, "Zr15": {"Vzz_1e21_V_per_m2": -10.6, "asymmetry": 0.75, "isotope": "91Zr", "quadrupole_coupling_size_MHz": 45.1, "highest_NQR_line_MHz": 12.4}, "Zr16": {"Vzz_1e21_V_per_m2": 12.6, "asymmetry": 0.7, "isotope": "91Zr", "quadrupole_coupling_size_MHz": 53.6, "highest_NQR_line_MHz": 14.9}, "O1": {"Vzz_1e21_V_per_m2": 1.63, "asymmetry": 0.96, "isotope": "17O", "quadrupole_coupling_size_MHz": 1.01, "highest_NQR_line_MHz": 0.269}, "O2": {"Vzz_1e21_V_per_m2": 2.03, "asymmetry": 0.67, "isotope": "17O", "quadrupole_coupling_size_MHz": 1.26, "highest_NQR_line_MHz": 0.351}, "O3": {"Vzz_1e21_V_per_m2": 1.68, "asymmetry": 0.82, "isotope": "17O", "quadrupole_coupling_size_MHz": 1.04, "highest_NQR_line_MHz": 0.284}, "O4": {"Vzz_1e21_V_per_m2": 1.79, "asymmetry": 0.55, "isotope": "17O", "quadrupole_coupling_size_MHz": 1.11, "highest_NQR_line_MHz": 0.316}, "O5": {"Vzz_1e21_V_per_m2": 2.14, "asymmetry": 0.61, "isotope": "17O", "quadrupole_coupling_size_MHz": 1.33, "highest_NQR_line_MHz": 0.375}, "O6": {"Vzz_1e21_V_per_m2": -1.82, "asymmetry": 0.9, "isotope": "17O", "quadrupole_coupling_size_MHz": 1.13, "highest_NQR_line_MHz": 0.303}, "O7": {"Vzz_1e21_V_per_m2": -1.94, "asymmetry": 0.89, "isotope": "17O", "quadrupole_coupling_size_MHz": 1.2, "highest_NQR_line_MHz": 0.323}, "O8": {"Vzz_1e21_V_per_m2": -1.57, "asymmetry": 0.89, "isotope": "17O", "quadrupole_coupling_size_MHz": 0.971, "highest_NQR_line_MHz": 0.261}, "N1": {"Vzz_1e21_V_per_m2": -1.33, "asymmetry": 0.96, "Vzz_axis": "at 69° to its shortest bond (to Zr)", "isotope": "14N", "quadrupole_coupling_size_MHz": 0.656, "highest_NQR_line_MHz": 0.648}, "N2": {"Vzz_1e21_V_per_m2": 1.15, "asymmetry": 0.79, "Vzz_axis": "at 74° to its shortest bond (to Zr)", "isotope": "14N", "quadrupole_coupling_size_MHz": 0.569, "highest_NQR_line_MHz": 0.539}, "N3": {"Vzz_1e21_V_per_m2": 1.59, "asymmetry": 0.45, "Vzz_axis": "at 74° to its shortest bond (to Zr)", "isotope": "14N", "quadrupole_coupling_size_MHz": 0.785, "highest_NQR_line_MHz": 0.677}, "N4": {"Vzz_1e21_V_per_m2": 1.27, "asymmetry": 0.83, "Vzz_axis": "at 68° to its shortest bond (to Zr)", "isotope": "14N", "quadrupole_coupling_size_MHz": 0.63, "highest_NQR_line_MHz": 0.602}, "N5": {"Vzz_1e21_V_per_m2": 1.47, "asymmetry": 0.61, "Vzz_axis": "at 72° to its shortest bond (to Zr)", "isotope": "14N", "quadrupole_coupling_size_MHz": 0.726, "highest_NQR_line_MHz": 0.655}, "N6": {"Vzz_1e21_V_per_m2": 1.44, "asymmetry": 0.65, "Vzz_axis": "at 71° to its shortest bond (to Zr)", "isotope": "14N", "quadrupole_coupling_size_MHz": 0.711, "highest_NQR_line_MHz": 0.65}, "N7": {"Vzz_1e21_V_per_m2": 1.1, "asymmetry": 0.66, "Vzz_axis": "at 33° to its shortest bond (to Zr)", "isotope": "14N", "quadrupole_coupling_size_MHz": 0.543, "highest_NQR_line_MHz": 0.497}, "N8": {"Vzz_1e21_V_per_m2": 1.09, "asymmetry": 0.92, "Vzz_axis": "at 69° to its shortest bond (to Zr)", "isotope": "14N", "quadrupole_coupling_size_MHz": 0.538, "highest_NQR_line_MHz": 0.527}, "N9": {"Vzz_1e21_V_per_m2": 1.11, "asymmetry": 0.27, "Vzz_axis": "at 70° to its shortest bond (to Zr)", "isotope": "14N", "quadrupole_coupling_size_MHz": 0.55, "highest_NQR_line_MHz": 0.449}, "N10": {"Vzz_1e21_V_per_m2": -1.33, "asymmetry": 0.57, "Vzz_axis": "at 32° to its shortest bond (to Zr)", "isotope": "14N", "quadrupole_coupling_size_MHz": 0.656, "highest_NQR_line_MHz": 0.586}, "N11": {"Vzz_1e21_V_per_m2": 1.49, "asymmetry": 0.71, "Vzz_axis": "at 73° to its shortest bond (to Zr)", "isotope": "14N", "quadrupole_coupling_size_MHz": 0.734, "highest_NQR_line_MHz": 0.68}, "N12": {"Vzz_1e21_V_per_m2": -1.24, "asymmetry": 0.48, "Vzz_axis": "at 35° to its shortest bond (to Zr)", "isotope": "14N", "quadrupole_coupling_size_MHz": 0.614, "highest_NQR_line_MHz": 0.533}, "N13": {"Vzz_1e21_V_per_m2": 1.15, "asymmetry": 0.59, "Vzz_axis": "at 68° to its shortest bond (to Zr)", "isotope": "14N", "quadrupole_coupling_size_MHz": 0.567, "highest_NQR_line_MHz": 0.508}, "N14": {"Vzz_1e21_V_per_m2": -1.39, "asymmetry": 0.99, "isotope": "14N", "quadrupole_coupling_size_MHz": 0.688, "highest_NQR_line_MHz": 0.687}, "N15": {"Vzz_1e21_V_per_m2": 1.36, "asymmetry": 0.84, "Vzz_axis": "at 67° to its shortest bond (to Zr)", "isotope": "14N", "quadrupole_coupling_size_MHz": 0.671, "highest_NQR_line_MHz": 0.645}, "N16": {"Vzz_1e21_V_per_m2": 1.17, "asymmetry": 0.8, "Vzz_axis": "at 67° to its shortest bond (to Zr)", "isotope": "14N", "quadrupole_coupling_size_MHz": 0.58, "highest_NQR_line_MHz": 0.552}}}, "ground_state": {"method": "r²SCAN", "program": "dft", "energy_above_hull_meV_per_atom": 0, "magnetic_order": "none"}, "notes_on_the_results": {"notes": ["By Löwdin's projections, N11's p orbital along the axis of Vzz holds 1.41 electrons, and the two across it 1.45 each on average; N3's p orbital along the axis of Vzz holds 1.41 electrons, and the two across it 1.44 each on average; N5's p orbital along the axis of Vzz holds 1.41 electrons, and the two across it 1.44 each on average. These counts move charge from anions to cations, so they compare only between sites with like neighbours, and to about 0.03 electron. In our tests an imbalance of under 0.2 electron followed the gradient poorly.", "Where the asymmetry is near 1, Vzz's sign and axis say little."]}, "run_times": {"this_property": ["r²SCAN single point with electric field gradients (40 atoms, 96 k-points): 50 s on 16 vCPUs (AMD EPYC).", "r²SCAN single point (40 atoms, 96 k-points): 60 s on 16 vCPUs (AMD EPYC).", "Together these used 29 vCPU-minutes."]}}